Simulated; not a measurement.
{"formula": "Ag3SnI2F6", "space_group": "C2/m", "property": "Mössbauer parameters", "of": {"nucleus": "119Sn"}, "method": {"name": "r²SCAN", "program": "dft", "known_error": "In our tests its isomer shifts missed 27 measured ones by 0.12 mm/s on average, and its splittings were typically a quarter off, and too large for tin(II)."}, "notes": ["The parameters are for atoms at rest. Velocities are for the γ ray of 23.87 keV. The splitting has the sign of eQVzz, for the excited level's tabulated quadrupole moment Q of −132 mb (Stone, IAEA, INDC(NDS)-0833, 2021).", "The hyperfine field rests on the calculated magnetic order, leaves out its orbital and dipolar parts, and isn't given as a value. At Sb in Pd₂MnSb it was 15% too large (Phys. Rev. C 13, OSTI 7362589).", "The isomer shift is against CaSnO₃ or SnO₂, from the density at the nucleus by a straight line that is fitted to the measured shifts of 27 sites. How well it ranks similar crystals hasn't been tested.", "Spin–orbit coupling is left out, which can move the gradients at and beside Sn and I. In our tests it moved some heavy elements' by next to nothing, and Bi's in Bi₂Se₃ by over half.", "The gradients are those of the magnetic state, whose order, uneven filling of the orbitals or slight distortion can give a site a gradient or an asymmetry that the structure's symmetry forbids.", "The remaining notes are on the crystal's structure and ground state.", "Without a U, r²SCAN can turn an insulating oxide or halide with moments into a metal.", "r²SCAN can give a metal moments that are too large, or that the real one lacks, and can choose the wrong order."], "caution": "The crystal's structure or ground state is in some doubt; see the notes after the results.", "structure": {"cell": {"a": 13.69, "b": 6.613, "c": 5.216, "beta": 89.09}, "sites": [["Ag", "2a", 0, 0, 0], ["Ag", "4f", 0.25, 0.25, 0.5], ["Sn", "2d", 0, 0.5, 0.5], ["I", "4i", 0.1948, 0, 0.1152], ["F", "4i", 0.3731, 0, 0.6873], ["F", "8j", 0.0549, 0.2844, 0.7197]], "relaxed_in": "r²SCAN", "starting_structure": "a calculated one from the Alexandria database"}, "values": {"sites": {"Sn": {"isomer_shift_mm_per_s": -0.2, "quadrupole_splitting_mm_per_s": -0.28, "Vzz_1e21_V_per_m2": 3.4, "asymmetry": 0.12, "Vzz_axis": "at 54° to its shortest bond (to F)", "contact_hyperfine_field_T": null}}}, "ground_state": {"method": "r²SCAN", "program": "dft", "energy_above_hull_meV_per_atom": 22, "magnetic_order": "ferromagnetic", "kind_of_order_is_decided_in_this_method": false}, "notes_on_the_results": {"notes": ["At Sn the calculation gives a contact hyperfine field of −1.5 T, counted as positive along the crystal's net spin moment.", "By Löwdin's projections, Sn's valence shell holds 0.73 s and 1.22 p electrons, of which the p orbital along the axis of Vzz holds 0.39 electrons, and the two across it 0.42 each on average. These counts move charge from anions to cations, so they compare only between sites with like neighbours, and to about 0.03 electron. In our tests an imbalance of under 0.2 electron followed the gradient poorly. In a few test crystals an s electron was worth about +3.6 mm/s of shift, and a p electron −0.4.", "The remaining notes are on the crystal's structure and ground state.", "The magnetic order is undecided, since a rougher run with opposed spins, which are slight within the atomic spheres, ended near or below parallel spins and wasn't followed up.", "The ground state's Fermi level lies about 0.4 eV below a gap of about 2.2 eV, with 1 hole between them for every 12 atoms."]}, "run_times": {"this_property": ["r²SCAN single point with electric field gradients, 2 runs (12 atoms, spin-polarised): 84 s (384 k-points) and 2.1 min (840 k-points) on 16 vCPUs (Intel Xeon).", "r²SCAN single point (12 atoms, 384 k-points, spin-polarised): 64 s on 16 vCPUs (Intel Xeon).", "Together these used 74 vCPU-minutes."]}}